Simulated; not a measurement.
{"formula": "Ti4C3Sb", "space_group": "P6_3/mmc", "property": "orbital make-up of the electronic states", "method": {"name": "r²SCAN, with Löwdin's projections of the states", "program": "our DFT code", "known_error": "In our tests on 61 crystals, our DFT code and VASP agreed within 0.05 eV on a centre and 1 point on a share nine times in ten, but another choice of orbitals often changes a share by 10 to 60% of itself, and typically moves a centre by 0.1 eV, or by 0.3 for an early metal's d and 0.7 for a metal's p."}, "notes": ["Our DFT code projects the states on free atoms' orbitals, made orthogonal by Löwdin's method, and our own script averages over energy, so counts and shares are approximate.", "A shell's centre is the mean energy of the middle 80% of its filled states, over all its element's atoms, and its marks are the means around their 10% and 90% points. Its count includes its share of the bonds, so a formally empty shell has one too.", "Energies are from the Fermi level, and states are counted down to −17 eV. A shell may have gaps between its marks, so its centre is a mean and needn't be a level. Weight in a distant band can pull a mark far out, and the centre too.", "Densities of states are of both spins, and are converged to about 5%, except beside narrow peaks and in dips. Those at the Fermi level are averaged over about 0.1 eV, so beside a steep edge they take in its tail.", "The rest of the states lies in shells that aren't named, such as most elements' outer s, or in no orbital, as between the atoms. Most metals' empty p shells aren't projected on, so their neighbours' counts and shares take in part of that weight.", "These states are calculated without spin–orbit coupling, which would split Sb 5p."], "values": {"filled_shells": {"Ti 3d": {"electrons_per_atom": 2.8, "centre_eV": -3.16, "lower_mark_eV": null, "upper_mark_eV": -0.7}, "C 2p": {"electrons_per_atom": 3.4, "centre_eV": -3.57, "lower_mark_eV": -5.2, "upper_mark_eV": -2.2}, "Sb 5s": {"electrons_per_atom": 1.6, "centre_eV": -10.45, "lower_mark_eV": -13.3, "upper_mark_eV": -5.2}, "Sb 5p": {"electrons_per_atom": 3.5, "centre_eV": null, "lower_mark_eV": null, "upper_mark_eV": -1.6}}, "states_at_the_fermi_level_per_eV_per_atom": 0.27, "mean_states_per_eV_per_atom_in_ranges_from_the_fermi_level": {"−1.5 to 0 eV": 0.21, "−0.3 to 0 eV": 0.24, "0 to 0.3 eV": 0.5, "0 to 1.5 eV": 0.62}, "shares_at_the_fermi_level_percent": {"Ti 3d": 75, "Sb 5p": 13, "C 2p": 8, "Sb 5s": 1, "the rest": 3}, "states_at_the_fermi_level_per_eV_per_atom_of_its_element": {"Ti 3d": 0.41, "C 2p": 0.056, "Sb 5s": 0.022, "Sb 5p": 0.27}}, "structure": {"cell": {"a": 3.145, "c": 23.22}, "sites": [["Ti", "4e", 0, 0, 0.1533], ["Ti", "4f", "1/3", "2/3", 0.0512], ["C", "2a", 0, 0, 0], ["C", "4f", "1/3", "2/3", 0.6082], ["Sb", "2c", "1/3", "2/3", 0.25]], "relaxed_in": "r²SCAN", "starting_structure": "a calculated one from the Open Quantum Materials Database"}, "ground_state": {"method": "r²SCAN", "program": "our DFT code", "energy_above_hull_meV_per_atom": 4, "magnetic_order": "none"}, "notes_on_the_results": {"notes": ["Part of Sb 5p lies far down, among the s bands, which pull its lower mark down to −8.7 eV, and can pull its centre too, which comes out at −4.42 eV, so neither is given as a value.", "Part of Ti 3d lies far down, among the s bands, which pull its lower mark down to −7.9 eV, so that isn't given as a value.", "Within 1.5 eV of the Fermi level the density of states, per eV and atom and averaged over about 0.1 eV, is highest (0.81) at +0.80 eV. Within 1.5 eV of the Fermi level it is lowest (0.12) at −1.00 eV."]}, "run_times": {"this_property": ["Our DFT code, r²SCAN single point with density of states (16 atoms, 507 k-points, 1,728-point k-mesh for the density of states): 17 s on 16 vCPUs (AMD EPYC)."]}}